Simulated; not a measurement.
{"formula": "RhAg2Au8", "space_group": "C2/m", "property": "Mössbauer parameters", "of": {"nucleus": "197Au"}, "method": {"name": "r²SCAN", "program": "dft", "known_error": "Those of linear gold(I) were 11 to 38% too small, and those of square-planar gold(III) up to 1.9 mm/s off, most of all where the measured one is near zero."}, "notes": ["Spin–orbit coupling is left out, which can move the gradients at and beside Au. In our tests it moved some heavy elements' by next to nothing, and Bi's in Bi₂Se₃ by over half.", "Where the asymmetry is near 1, the signs and Vzz's axis say little."], "caution": "Some of these results are doubtful; see the notes after them.", "values": {"sites": {"Au1": {"isomer_shift_mm_per_s": null, "quadrupole_splitting_mm_per_s": -0.39, "Vzz_1e21_V_per_m2": -3.27, "asymmetry": 0.92, "Vzz_axis": "at 24° to its shortest bond (to Rh)"}, "Au2": {"isomer_shift_mm_per_s": null, "quadrupole_splitting_mm_per_s": 0.14, "Vzz_1e21_V_per_m2": 1.25, "asymmetry": 0.51, "Vzz_axis": "along b"}, "Au3": {"isomer_shift_mm_per_s": null, "quadrupole_splitting_mm_per_s": 0.19, "Vzz_1e21_V_per_m2": 1.82, "asymmetry": 0.13, "Vzz_axis": "at 27° to its shortest bond (to Au)"}, "Au4": {"isomer_shift_mm_per_s": null, "quadrupole_splitting_mm_per_s": -0.43, "Vzz_1e21_V_per_m2": -3.89, "asymmetry": 0.44, "Vzz_axis": "along b"}}}, "structure": {"cell": {"a": 14.73, "b": 4.135, "c": 6.396, "beta": 104.93}, "sites": [["Rh", "2a", 0, 0, 0], ["Ag", "4i", 0.3635, 0, 0.82], ["Au", "4i", 0.0893, 0, 0.4477], ["Au", "4i", 0.1787, 0, 0.9076], ["Au", "4i", 0.273, 0, 0.3628], ["Au", "4i", 0.4566, 0, 0.2646]], "relaxed_in": "r²SCAN", "starting_structure": "a calculated one from the Alexandria database"}, "ground_state": {"method": "r²SCAN", "program": "dft", "energy_above_hull_meV_per_atom": 58, "magnetic_order": "none"}, "notes_on_the_results": {"notes": ["The parameters are for atoms at rest. Velocities are for the γ ray of 77.3 keV. The splitting has the sign of eQVzz, for the ground level's tabulated quadrupole moment Q of +547 mb (Stone, IAEA, INDC(NDS)-0833, 2021). A site's number counts its element's sites in the structure's order.", "At Au1 the isomer shift comes out as −0.24 mm/s.", "At Au1, a coarser mesh of k-points changes the quadrupole splitting by 0.02 mm/s.", "At Au2 the isomer shift comes out as −0.08 mm/s.", "At Au2, a coarser mesh of k-points changes the quadrupole splitting by 0.02 mm/s.", "At Au3 the isomer shift comes out as −0.37 mm/s.", "At Au3, a coarser mesh of k-points changes the quadrupole splitting by 0.01 mm/s.", "At Au4 the isomer shift comes out as +0.10 mm/s.", "By Löwdin's projections in the DFT code, Au1's d orbitals hold 9.77 electrons, and dxy + dx²−y² − (dxz + dyz)/2 − dz² is +0.01, with z along the axis of Vzz; Au3's d orbitals hold 9.79 electrons, and dxy + dx²−y² − (dxz + dyz)/2 − dz² is 0.00, with z along the axis of Vzz; Au4's d orbitals hold 9.76 electrons, and dxy + dx²−y² − (dxz + dyz)/2 − dz² is +0.01, with z along the axis of Vzz. These counts move charge from anions to cations, so they compare only between sites with like neighbours, and to about 0.03 electron. A positive imbalance makes Vzz more positive, but uneven p orbitals, which aren't counted, often outweigh it.", "The isomer shift is against a source in Pt, from the density at the nucleus by a straight line that is fitted to the measured shifts of 12 sites. It misses those by nearly a fifth of their range, so the shift isn't given as a value."]}, "run_times": {"this_property": ["r²SCAN single point with electric field gradients (11 atoms, 1,080 k-points): 59 s on 16 vCPUs (Intel Xeon).", "r²SCAN single point with electric field gradients on a coarser k-mesh as a check (11 atoms, 450 k-points): 2.1 min on 4 vCPUs (Intel Xeon).", "r²SCAN single point (11 atoms, 450 k-points): 21 s on 16 vCPUs (AMD EPYC).", "Together these used 30 vCPU-minutes."]}}